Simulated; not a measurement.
{"formula": "CaMg6ZnO8", "space_group": "P4/mmm", "property": "band gap", "method": {"name": "HSE06, without phonons or spin–orbit coupling, but for the values that name the coupling", "program": "dft", "known_error": "In our tests on crystals other than halides to which it gave 4 to 6 eV, HSE06 missed 14 measured band gaps by 0.4 eV on average, nearly always too narrow, and 28 edges of absorption by as much, either way."}, "notes": ["Whether the gap is direct is left open, since the calculated cell is nearly 8 copies of a smaller one, whose bands it folds together."], "values": {"band_gap_eV": 4.8, "gap_type": null, "least_direct_gap_eV": null, "band_gap_with_spin_orbit_eV": 4.8}, "structure": {"cell": {"a": 4.339, "c": 8.529}, "sites": [["Ca", "1a", 0, 0, 0], ["Mg", "1c", 0.5, 0.5, 0], ["Mg", "1d", 0.5, 0.5, 0.5], ["Mg", "4i", 0, 0.5, 0.2573], ["Zn", "1b", 0, 0, 0.5], ["O", "2e", 0, 0.5, 0.5], ["O", "2f", 0, 0.5, 0], ["O", "2g", 0, 0, 0.2635], ["O", "2h", 0.5, 0.5, 0.251]], "relaxed_in": "r²SCAN", "starting_structure": "a calculated one from the Alexandria database"}, "ground_state": {"method": "r²SCAN", "program": "dft", "energy_above_hull_meV_per_atom": 88, "band_gap_eV": 3.75, "magnetic_order": "none"}, "notes_on_the_results": {"notes": ["Spin–orbit coupling doesn't change the gap in r²SCAN on this structure, and so is taken not to change HSE06's."]}, "run_times": {"this_property": ["HSE06 single point with band energies (16 atoms, 75 k-points, bands at 5 k-points): 17 s on 16 vCPUs (AMD EPYC).", "r²SCAN+SOC single point with band energies (16 atoms, 64 k-points, with a search for the band edges over many further k-points): 10 s on 16 vCPUs (AMD EPYC).", "Together these used 7.2 vCPU-minutes.", "Of these, the runs added for a study of the band edges with spin–orbit coupling (methods run: r²SCAN+SOC) used 2.7 vCPU-minutes.", "A calculation may also rest on runs that weren't added for it."]}}